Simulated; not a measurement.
{"formula": "Pd3Te2", "space_group": "R32", "property": "Bader charges", "method": {"name": "r²SCAN, with Bader's analysis of the density", "program": "our DFT code", "known_error": "In our tests on over 100 crystals, our DFT code's and VASP's mean charges of an element differed by 0.01 e in the median, and by about 0.3 e at most, in perchlorates, where our DFT code's match a calculation with all the electrons."}, "notes": ["A Bader charge is not an oxidation state: in a salt it's usually smaller, and in an alloy it also counts how the atoms share the space.", "Our own script averages the atoms' charges, and gives any maximum of the density on a bond between two like atoms of a non-metal or metalloid to those atoms.", "Electrons between the atoms, as in an electride, count as an atom's unless the density has a maximum there.", "The values leave out spin–orbit coupling."], "structure": {"cell": {"a": 6.8, "c": 8.066}, "sites": [["Pd", "9d", 0.2451, 0, 0], ["Te", "6c", 0, 0, 0.2611]], "relaxed_in": "r²SCAN", "starting_structure": "a calculated one from the Open Quantum Materials Database"}, "values": {"mean_charges_e": {"Pd": -0.14, "Te": 0.22}, "mean_basin_volumes_Å3": {"Pd": 19.0, "Te": 25.3}}, "ground_state": {"method": "r²SCAN", "program": "our DFT code", "energy_above_hull_meV_per_atom": 0, "magnetic_order": "none"}, "run_times": {"this_property": ["Our DFT code, r²SCAN single point with Bader charges (5 atoms, 864 k-points): 21 s on 4 vCPUs (AMD EPYC)."]}}